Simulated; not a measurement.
{"formula": "MgZnSi2O6", "space_group": "C2/c", "property": "electric field gradients and quadrupole couplings", "method": {"name": "r²SCAN", "program": "dft", "known_error": "In our tests on 74 crystals, 83 quadrupole couplings of various elements lay typically 10% from the measured ones, and within 25% four times in five, though small ones can be far off."}, "notes": ["The gradients are for atoms at rest. Vzz is the tensor's principal value of largest size. A coupling is the size of eQVzz/h, for the isotope's tabulated quadrupole moment Q (Stone, IAEA, INDC(NDS)-0833, 2021). A site's number counts its element's sites in the structure's order.", "The remaining notes are on the crystal's structure and ground state.", "The gap in r²SCAN is typically 20 to 30% too narrow, by our tests."], "caution": "Some of these results are doubtful; see the notes after them.", "values": {"sites": {"Mg": {"Vzz_1e21_V_per_m2": -1.41, "asymmetry": 0.24, "isotope": "25Mg", "quadrupole_coupling_size_MHz": 6.77, "highest_NQR_line_MHz": 2.01}, "Zn": {"Vzz_1e21_V_per_m2": -9.46, "asymmetry": 0.31, "Vzz_axis": "towards a neighbouring O", "isotope": "67Zn", "quadrupole_coupling_size_MHz": 27.9, "highest_NQR_line_MHz": 8.22}, "Si": {"Vzz_1e21_V_per_m2": -2.49, "asymmetry": 0.27}, "O1": {"Vzz_1e21_V_per_m2": -6.1, "asymmetry": 0.87, "isotope": "17O", "quadrupole_coupling_size_MHz": 3.78, "highest_NQR_line_MHz": 1.02}, "O2": {"Vzz_1e21_V_per_m2": 4.79, "asymmetry": 0.44, "isotope": "17O", "quadrupole_coupling_size_MHz": 2.96, "highest_NQR_line_MHz": 0.858}, "O3": {"Vzz_1e21_V_per_m2": 8.54, "asymmetry": 0.26, "isotope": "17O", "quadrupole_coupling_size_MHz": 5.29, "highest_NQR_line_MHz": 1.57}}}, "structure": {"cell": {"a": 9.684, "b": 9.083, "c": 5.282, "beta": 110.6}, "sites": [["Mg", "4e", 0, 0.1005, 0.25], ["Zn", "4e", 0, 0.7614, 0.25], ["Si", "8f", 0.1971, 0.4144, 0.2306], ["O", "8f", 0.12, 0.2574, 0.1273], ["O", "8f", 0.1232, 0.0832, 0.65], ["O", "8f", 0.1425, 0.4733, 0.472]], "relaxed_in": "r²SCAN", "starting_structure": "a calculated one from the Alexandria database"}, "ground_state": {"method": "r²SCAN", "program": "dft", "energy_above_hull_meV_per_atom": 5, "magnetic_order": "none"}, "notes_on_the_results": {"notes": ["Where the asymmetry is near 1, Vzz's sign and axis say little."]}, "run_times": {"this_property": ["r²SCAN single point with electric field gradients (20 atoms, 175 k-points): 6 s on 16 vCPUs (AMD EPYC)."]}}